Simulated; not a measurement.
{"formula": "CoGe2", "space_group": "Cmce", "property": "surface energy and work function", "of": {"face": "(0 0 1)", "termination": "half a plane of Ge, with Ge at 0.51 Å beneath it as cut"}, "method": {"name": "r²SCAN on a slab", "program": "dft", "known_error": "In our r²SCAN tests, work functions were 0.2 eV too low on average and up to 0.7 (37 faces of 16 crystals), and five elements' mean surface energies within 21% of measurement; compounds' are untested."}, "notes": ["The slab has no spin, so any moment that Co would take up at the face is left out.", "The surface stress is rough: in our test on one face of a metal, it went from 0.8 to 1.9 N/m with the mesh and the thickness.", "The cut leaves half of one plane on each side, and a face that ends in a whole plane can have very different values.", "The cut breaks 26.5 Co–Ge (2.44 to 2.46 Å) and 19.9 Ge–Ge (2.79 to 2.80 Å) bonds per nm², for the two new faces together.", "The slab is bare and stoichiometric. A learned potential (PET-OMat) chose its cut and starting positions, from which r²SCAN relaxed it. A reconstruction may have been missed, and no other thickness was tried.", "The remaining notes are on the crystal's structure and ground state.", "r²SCAN puts the magnetic metals Cr, Fe and Co too low in energy beside many of their compounds, so one that has been made can seem unstable, most of all where that element is among its competing phases."], "structure": {"cell": {"a": 10.793, "b": 5.6, "c": 5.607}, "sites": [["Co", "8d", 0.117, 0, 0], ["Ge", "8e", 0.25, 0.2481, 0.25], ["Ge", "8f", 0, 0.1585, 0.3415]], "relaxed_in": "r²SCAN", "starting_structure": "a calculated one from the Materials Project", "slab": {"atoms": 24, "thickness_A": 11.2, "surface_cell": {"a": 5.6, "b": 6.08, "gamma": 117.4}}}, "values": {"surface_energy_J_per_m2": 1.53, "work_function_eV": 4.66, "tensile_surface_stress_averaged_over_directions_N_per_m": -0.3, "outer_atoms_move_out_from_slab_middle_A": {"Ge": -0.35}}, "ground_state": {"method": "r²SCAN", "program": "dft", "energy_above_hull_meV_per_atom": 60, "magnetic_order": "none"}, "notes_on_the_results": {"notes": ["Another cut of this face gives 1.54 J/m², as the mean of its two sides."]}, "run_times": {"this_property": ["The learned potential PET-OMat, first guess at the structure, which DFT may not use (12 atoms): 8 s on 4 vCPUs (AMD EPYC).", "The learned potential PET-OMat, screening and relaxations of candidate slabs, 4 runs (at most 112 atoms): from 48 s (1 face) to 3.1 min (14 faces) on 16 vCPUs (AMD EPYC), summing to 5.7 min.", "r²SCAN relaxation in a fixed cell, 4 runs (cell with vacuum): from 48 s (24 atoms, 49 k-points, 5 steps) to 77 s (24 atoms, 42 k-points, 6 steps) on 16 vCPUs (AMD EPYC), summing to 4.1 min.", "r²SCAN single point, 8 runs: from 17 s (12 atoms, 1,200 k-points) to 85 s (36 atoms, 90 k-points, cell with vacuum) on 16 vCPUs (AMD EPYC), summing to 6.6 min.", "Together these used 4.4 vCPU-hours.", "These runs were for 4 cuts of its faces together."]}}